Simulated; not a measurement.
{"formula": "NaSr2SbBr8", "space_group": "P2/m", "property": "relaxed structure and formation energy", "method": {"name": "r²SCAN+rVV10", "program": "dft"}, "notes": ["A learned potential took the relaxation's first steps, and DFT finished it. No distortion of lower symmetry was looked for, except any that an order of spins or orbitals brings, so the crystal may be unstable against one.", "The values with spin–orbit coupling rest on a further run, with no atom moved. All the others leave it out.", "The hull is built from a list of measured and predicted phases of these elements, in the same method. Most of those were relaxed by a learned potential and then loosely by DFT, which in a few left the potential's cell as it was.", "A label such as Br1 counts that element's sites, in the structure's order.", "Our list of phases has no other structure of this formula, so none was compared.", "The gap of a halide in r²SCAN+rVV10 is typically 25 to 35% too narrow, by our tests.", "With spin–orbit coupling a gap in r²SCAN+rVV10 is usually too narrow, so it needn't be nearer the real one than the gap without."], "values": {"formation_energy_eV_per_atom": -1.672, "energy_above_hull_meV_per_atom": 61, "cohesive_energy_eV_per_atom": 3.31, "band_gap_eV": 2.85, "gap_is_direct": true, "least_direct_gap_eV": 2.85, "density_g_per_cm3": 3.86, "volume_Å3_per_atom": 34.38, "magnetic_order": "none", "formation_energy_with_spin_orbit_eV_per_atom": -1.666, "band_gap_with_spin_orbit_eV": 2.72, "least_direct_gap_with_spin_orbit_eV": 2.73, "dimensions_of_bonding": 3, "is_polar": false, "nearest_neighbours_Å": {"Sb–Br": 2.8, "Na–Br": 2.85, "Sr–Br": 2.97}, "neighbours": {"Na": "6 Br (2 at 2.85 and 4 at 3.04 Å) [NaBr₆ octahedron, angles 76 to 104°]", "Sr": "6 Br (2 at 2.97, 2 at 3.06 and 2 at 3.07 Å) [SrBr₆ octahedron, angles 84 to 96°]", "Sb": "6 Br (4 at 2.80 and 2 at 2.84 Å) [SbBr₆ octahedron, angles 84 to 96°]", "Br1": "1 Na at 2.85 Å and 2 Sr at 2.97 Å", "Br2": "1 Sb at 2.84 Å and 2 Sr at 3.07 Å", "Br3": "1 Sb at 2.80 Å, 1 Na at 3.04 Å and 1 Sr at 3.06 Å"}, "lowest_mixture_of_other_formulas": [{"formula": "SrBr2", "space_group": "P4/n", "share_of_atoms": 0.5, "formation_energy_eV_per_atom": -2.424, "structure_is_from": "the Materials Project"}, {"formula": "SbBr3", "space_group": "Pnma", "share_of_atoms": 0.333, "formation_energy_eV_per_atom": -0.663, "structure_is_from": "the Materials Project"}, {"formula": "NaBr", "space_group": "Fm-3m", "share_of_atoms": 0.167, "formation_energy_eV_per_atom": -1.8, "structure_is_from": "the Materials Project"}], "energy_above_that_mixture_meV_per_atom": 61}, "structure": {"cell": {"a": 6.63, "b": 8.956, "c": 6.949, "beta": 90.74}, "sites": [["Na", "1a", 0, 0, 0], ["Sr", "2l", 0.5, 0.2442, 0.5], ["Sb", "1b", 0, 0.5, 0], ["Br", "2m", 0.2478, 0, 0.3382], ["Br", "2n", 0.2353, 0.5, 0.3441], ["Br", "4o", 0.2385, 0.267, 0.8582]], "relaxed_in": "r²SCAN+rVV10", "before_relaxation": {"source": "a calculated one from the Alexandria database", "space_group": "P2/m", "cell": {"a": 6.804, "b": 9.194, "c": 7.068, "beta": 90.76}, "sites": [["Na", "1a", 0, 0, 0], ["Sr", "2l", 0.5, 0.2447, 0.5], ["Sb", "1b", 0, 0.5, 0], ["Br", "2m", 0.2654, 0, 0.3304], ["Br", "2n", 0.2467, 0.5, 0.3338], ["Br", "4o", 0.2268, 0.2708, 0.8483]]}}, "notes_on_the_results": {"notes": ["Through its 6 Br, Na shares edges with 2 Sb, and corners with 8 Sr. Through its 6 Br, Sr shares edges with 2 Sr, and corners with 4 Na and 4 Sb. Through its 6 Br, Sb shares edges with 2 Na, and corners with 8 Sr.", "The formation energy is relative to bcc Na, fcc Sr (ferromagnetic in r²SCAN+rVV10, unlike the real metal; the moments lower that metal by about 8 meV per Sr atom), rhombohedral Sb and solid Br₂.", "No moments survive from a start with parallel spins.", "The band gap is direct, at the zone-boundary point k = (0.5, 0.5, 0). Here k is in the reciprocal axes of the conventional cell."], "on_the_method": {"known_error": "On compounds with a large volume per atom in our tests, it missed measured formation enthalpies by 0.06 eV per atom and volumes by 1.7% on average. Its competing phases and elements may have used any of our builds. Put on one zero, their energies agreed within 0.13 meV per atom in nine of ten, but about one magnetic run in fifty ended in another state."}}, "run_times": {"relaxation_and_ground_state": ["The learned potential PET-MAD, first guess at the structure, which DFT may not use (12 atoms): 12 s on 4 vCPUs (AMD EPYC).", "r²SCAN+rVV10 single point, 2 runs (12 atoms): 9 s (16 k-points) and 18 s (24 k-points, spin-polarised) on 4 vCPUs (Intel Xeon).", "r²SCAN+rVV10 single point (12 atoms, 96 k-points): 12 s on 16 vCPUs (Intel Xeon).", "r²SCAN+rVV10 relaxation (12 atoms, 24 k-points, 7 steps): 13 s on 16 vCPUs (Intel Xeon).", "r²SCAN+rVV10 single point with band energies (12 atoms, 24 k-points, bands at 69 k-points): 13 s on 16 vCPUs (Intel Xeon).", "r²SCAN+rVV10 single point with band energies (12 atoms, 24 k-points, bands at 15 k-points): 16 s on 4 vCPUs (Intel Xeon).", "r²SCAN+rVV10+SOC single point with band energies, 2 runs (12 atoms, 16 k-points): 12 s (bands at 11 k-points) and 18 s (with a search for the band edges over many further k-points) on 16 vCPUs (Intel Xeon).", "Together these used 22 vCPU-minutes."]}}